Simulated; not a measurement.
{"material": "amorphous Ta₀.₉Be₀.₁O₂.₀₁N₀.₂₂ on monolayer WSe₂", "family": "amorphous insulators on monolayer channels", "design": {"channel": "WSe2", "host": "Ta", "guest": "Be", "share": 0.1, "nitrogen": 0.1}, "what": "one periodic stack of amorphous Ta₀.₉Be₀.₁O₂.₀₁N₀.₂₂ and monolayer WSe₂, with two interfaces", "formula": "Be4Ta35W12H8N9O82Se24", "method": "A stack is periodic, with one perfect trigonal prismatic sheet of 12 formula units between the two faces of a film of the insulator. The film was melted and quenched alone by the learned potential PET-MAD, with every mass set to 25 u, and four hydrogens on each face, which extra anions balance (two H₂O in an oxide). Restraints kept it within 21 Å, the anions apart, and each hydrogen on an anion near its face. That potential, with D3's dispersion, laid the sheet on the film and set the stack's height. Then r²SCAN+rVV10 relaxed its atoms for up to about eight steps at Γ, and r²SCAN at one other k-point lined up the sheet and the film's middle by the potentials at their atoms. The insulator's edges are medians over 6 cells of the glass alone, which PET-MAD quenched and r²SCAN relaxed. They are from PBE0 with 1/ε∞ of exact exchange, in one snapshot of PET-MAD's zero-point and 300 K vibrations. The sheet is cut from the 2H crystal, as r²SCAN+rVV10 relaxes that. Its edges are the free sheet's in HSE06, each moved as spin–orbit coupling moves r²SCAN's. The code is our DFT code, but for the crystal, the spin–orbit shifts and the glass's ε∞, which are VASP's.", "check_against_measurements": {"summary": "This method failed its check, against 20 barriers for holes by photoemission on MoS₂ and WS₂ of one or more layers. A change of insulator was 1.31 eV off (root mean square), where 0.5 was allowed and predicting no change gives 1.28. The values were 1.0 eV off, and the worst, one each of TiO₂ and ZnO, 2.5 eV. Three changes of channel on silica were 0.95 eV off, against 0.57. Six conduction edges by internal photoemission were from 0.4 eV too low to 1.4 eV too high. These figures are from before hydrogen was tethered to the anions in the melt. The channel's gap, which the barrier for electrons subtracts, is unchecked, as are the density, the permittivity and the bonds.", "properties": {}}, "caveats": ["The barriers rest on the dipoles of the film's faces, which the potential and the assumed amount of hydrogen set, and the standard errors leave that out. The potential feels no long-range field, and nothing keeps a film unpolarised. So a stack's barriers are for the film's middle, between faces whose own can differ by 2 eV. An insulator that is grown on a sheet may meet it quite differently, and its screening of the sheet's gap isn't included.", "A stack has a gap if r²SCAN gives it over 0.3 eV at its one k-point. The others are averaged in, and the mean is unsound if they are the majority.", "By our own rule, a cell is partly crystallised if its cations' strongest Bragg peak is over half a perfect crystal's. Glassy ones have 0.15 to 0.4 of it, and some lie between.", "The hybrid's gaps of these glasses can miss those of real films by about 2 eV either way. Silica's is 9.9 eV against a measured 8.9 (Afanas'ev and Stesmans, 2000).", "The quick quench leaves defects in some films, such as molecules of water, or silicon with under four anions."], "this_stack": {"electron_barrier_ev": -0.008, "hole_barrier_ev": 2.92, "r2scan_gap_at_one_k_point_ev": 1.516}, "mean_of_all_stacks": {"electron_barrier_ev": 0.131, "hole_barrier_ev": 2.779, "percent_with_a_gap": 100.0}, "partly_crystallised": false, "strongest_bragg_peak_of_the_cations": 0.305, "closest_pair_across_without_hydrogen": {"atoms": "Se–O", "angstrom": 2.95}, "hydrogens_on_no_anion": 0, "oxygens_with_two_or_more_hydrogens": 0, "quench_ps": 14.7, "structure_from_learned_potential": {"lattice_angstrom": [[11.424, 0.0, 0.0], [-5.712, 9.894, 0.0], [0.0, 0.0, 25.623]], "sites_fractional": [["W", 0.14, 0.6499, 0.0605], ["Se", 0.8078, 0.3176, 0.9951], ["Se", 0.8063, 0.3163, 0.1251], ["W", 0.3073, 0.9831, 0.06], ["Se", 0.9739, 0.6502, 0.9954], ["Se", 0.9739, 0.6507, 0.1255], ["W", 0.1389, 0.1486, 0.0612], ["Se", 0.8076, 0.8169, 0.9955], ["Se", 0.8072, 0.8171, 0.1252], ["W", 0.3056, 0.482, 0.0608], ["Se", 0.9741, 0.1501, 0.9958], ["Se", 0.9725, 0.1497, 0.1258], ["W", 0.4736, 0.8164, 0.0601], ["Se", 0.1404, 0.4832, 0.9955], ["Se", 0.1402, 0.4837, 0.1257], ["W", 0.4731, 0.3157, 0.0603], ["Se", 0.1403, 0.9834, 0.9954], ["Se", 0.1416, 0.983, 0.1249], ["W", 0.6408, 0.6502, 0.0604], ["Se", 0.3033, 0.3141, 0.9973], ["Se", 0.3069, 0.3154, 0.1253], ["W", 0.8073, 0.9836, 0.0604], ["Se", 0.4731, 0.6483, 0.9955], ["Se", 0.473, 0.6491, 0.1246], ["W", 0.6404, 0.1507, 0.0596], ["Se", 0.3069, 0.8158, 0.9952], ["Se", 0.3075, 0.8167, 0.1251], ["W", 0.8075, 0.4836, 0.0604], ["Se", 0.4732, 0.1504, 0.9948], ["Se", 0.4739, 0.1495, 0.125], ["W", 0.9743, 0.817, 0.0604], ["Se", 0.6404, 0.4834, 0.9959], ["Se", 0.6402, 0.4833, 0.1251], ["W", 0.9736, 0.3169, 0.0606], ["Se", 0.6407, 0.9829, 0.9952], ["Se", 0.6402, 0.9845, 0.1242], ["Ta", 0.6847, 0.2755, 0.7169], ["O", 0.5318, 0.5255, 0.6179], ["O", 0.0348, 0.7065, 0.4192], ["Ta", 0.7088, 0.159, 0.583], ["O", 0.9993, 0.4216, 0.4044], ["O", 0.6631, 0.4612, 0.3623], ["O", 0.7828, 0.0413, 0.6057], ["O", 0.5683, 0.2126, 0.5807], ["Be", 0.6605, 0.6175, 0.573], ["Ta", 0.2433, 0.0362, 0.6306], ["O", 0.9938, 0.8075, 0.3344], ["O", 0.6543, 0.3797, 0.666], ["Ta", 0.0852, 0.4979, 0.5664], ["Ta", 0.3512, 0.7129, 0.4701], ["N", 0.0586, 0.0353, 0.3701], ["O", 0.3603, 0.96, 0.6338], ["O", 0.4353, 0.7623, 0.3113], ["Ta", 0.444, 0.0181, 0.8072], ["Ta", 0.6883, 0.7545, 0.469], ["O", 0.1387, 0.9811, 0.4638], ["Ta", 0.4213, 0.85, 0.6699], ["Ta", 0.0467, 0.3841, 0.6947], ["O", 0.2644, 0.9205, 0.369], ["O", 0.0428, 0.339, 0.5245], ["O", 0.0239, 0.6181, 0.5975], ["N", 0.7635, 0.3877, 0.4429], ["O", 0.8843, 0.0728, 0.8631], ["O", 0.8215, 0.9056, 0.2894], ["O", 0.4732, 0.3853, 0.4306], ["N", 0.1323, 0.3385, 0.7478], ["O", 0.5954, 0.8175, 0.2184], ["O", 0.3102, 0.5981, 0.7991], ["O", 0.9655, 0.5009, 0.5046], ["O", 0.7254, 0.5146, 0.5803], ["Ta", 0.8912, 0.9231, 0.8243], ["N", 0.5925, 0.9132, 0.6969], ["O", 0.1711, 0.3792, 0.3487], ["N", 0.1238, 0.6093, 0.3151], ["O", 0.1377, 0.1404, 0.2734], ["O", 0.8416, 0.3401, 0.3106], ["N", 0.3473, 0.2219, 0.6409], ["N", 0.8096, 0.681, 0.4753], ["Ta", 0.5151, 0.3441, 0.6076], ["Ta", 0.2816, 0.7733, 0.3301], ["O", 0.689, 0.158, 0.6625], ["N", 0.901, 0.6591, 0.6882], ["O", 0.4957, 0.1568, 0.4676], ["Ta", 0.3865, 0.4207, 0.4945], ["O", 0.6483, 0.0104, 0.3048], ["O", 0.0373, 0.9328, 0.8635], ["Ta", 0.7797, 0.0439, 0.6955], ["Ta", 0.5439, 0.5218, 0.3569], ["O", 0.3271, 0.8416, 0.8345], ["Ta", 0.8515, 0.5162, 0.6264], ["O", 0.9453, 0.2115, 0.6702], ["O", 0.5325, 0.8005, 0.4752], ["O", 0.3903, 0.3685, 0.325], ["N", 0.1599, 0.4691, 0.6339], ["O", 0.094, 0.7452, 0.7757], ["Be", 0.7958, 0.4098, 0.8362], ["O", 0.6107, 0.0476, 0.8346], ["O", 0.3198, 0.4569, 0.5616], ["O", 0.8919, 0.4296, 0.6927], ["O", 0.2864, 0.8711, 0.2665], ["O", 0.306, 0.7269, 0.4026], ["O", 0.4004, 0.1306, 0.8431], ["O", 0.9894, 0.1923, 0.4538], ["O", 0.042, 0.938, 0.6162], ["O", 0.5945, 0.6441, 0.3013], ["O", 0.369, 0.9057, 0.7428], ["O", 0.5768, 0.6471, 0.409], ["O", 0.4701, 0.343, 0.5381], ["O", 0.3276, 0.446, 0.2343], ["Ta", 0.8754, 0.9455, 0.5807], ["O", 0.4321, 0.3775, 0.9032], ["O", 0.7827, 0.9002, 0.4121], ["O", 0.9088, 0.162, 0.337], ["O", 0.778, 0.7605, 0.5935], ["O", 0.824, 0.0127, 0.7692], ["O", 0.7498, 0.7762, 0.8466], ["O", 0.774, 0.1619, 0.4141], ["O", 0.5269, 0.1625, 0.7519], ["O", 0.4289, 0.7267, 0.6187], ["Ta", 0.8893, 0.5813, 0.4586], ["O", 0.5808, 0.1926, 0.3609], ["O", 0.1617, 0.9574, 0.6982], ["Ta", 0.2467, 0.7181, 0.7741], ["Ta", 0.3675, 0.5424, 0.6262], ["Ta", 0.9241, 0.0707, 0.3959], ["O", 0.2328, 0.6327, 0.534], ["Ta", 0.2274, 0.3227, 0.2896], ["Be", 0.0759, 0.217, 0.5079], ["Ta", 0.7338, 0.1702, 0.3426], ["O", 0.8572, 0.3126, 0.8453], ["O", 0.328, 0.5323, 0.462], ["Ta", 0.971, 0.8548, 0.6899], ["O", 0.5736, 0.6067, 0.519], ["Ta", 0.4813, 0.3421, 0.8446], ["O", 0.0723, 0.5303, 0.7545], ["Ta", 0.9998, 0.9468, 0.295], ["O", 0.8948, 0.5746, 0.831], ["O", 0.0751, 0.3576, 0.2599], ["O", 0.2712, 0.051, 0.5519], ["O", 0.7729, 0.1992, 0.5151], ["O", 0.9353, 0.8631, 0.7602], ["Ta", 0.7993, 0.1418, 0.8213], ["Ta", 0.9046, 0.3137, 0.4645], ["O", 0.7607, 0.4125, 0.7725], ["Ta", 0.9356, 0.5799, 0.7521], ["Ta", 0.1075, 0.8968, 0.3994], ["Ta", 0.0344, 0.4276, 0.3306], ["Ta", 0.5872, 0.3036, 0.417], ["O", 0.861, 0.9363, 0.6725], ["Be", 0.1659, 0.0812, 0.5106], ["O", 0.0483, 0.8853, 0.2342], ["O", 0.7923, 0.197, 0.7486], ["Ta", 0.426, 0.0407, 0.5247], ["O", 0.6588, 0.3509, 0.869], ["O", 0.8575, 0.361, 0.5965], ["O", 0.3856, 0.5021, 0.6989], ["O", 0.2859, 0.6895, 0.7031], ["O", 0.5491, 0.9975, 0.5588], ["Ta", 0.3088, 0.4457, 0.7652], ["Ta", 0.6188, 0.826, 0.2851], ["O", 0.3364, 0.8761, 0.4932], ["O", 0.7832, 0.9051, 0.5168], ["O", 0.3371, 0.3137, 0.7975], ["O", 0.2277, 0.2477, 0.4927], ["O", 0.585, 0.5149, 0.8122], ["O", 0.0361, 0.0805, 0.541], ["H", 0.1209, 0.8642, 0.2357], ["H", 0.4231, 0.5092, 0.2376], ["H", 0.366, 0.9501, 0.254], ["H", 0.0916, 0.4068, 0.2275], ["H", 0.6582, 0.3062, 0.901], ["H", 0.1332, 0.9937, 0.8607], ["H", 0.643, 0.6053, 0.8272], ["H", 0.9567, 0.6446, 0.8541]]}, "structure_after_r2scan": {"lattice_angstrom": [[11.424, 0.0, 0.0], [-5.712, 9.894, 0.0], [0.0, 0.0, 25.623]], "sites_fractional": [["W", 0.069, 0.66, 0.0562], ["Se", 0.735, 0.3264, 0.9915], ["Se", 0.7359, 0.327, 0.1213], ["W", 0.2361, 0.9935, 0.0563], ["Se", 0.9029, 0.6592, 0.9903], ["Se", 0.9027, 0.6612, 0.1212], ["W", 0.0685, 0.1601, 0.0556], ["Se", 0.7361, 0.8271, 0.9902], ["Se", 0.7384, 0.8271, 0.1204], ["W", 0.236, 0.4935, 0.0563], ["Se", 0.9022, 0.1608, 0.9907], ["Se", 0.9024, 0.1596, 0.1213], ["W", 0.4028, 0.8264, 0.0563], ["Se", 0.0694, 0.4934, 0.991], ["Se", 0.0692, 0.4932, 0.1216], ["W", 0.402, 0.3266, 0.0562], ["Se", 0.071, 0.9948, 0.9905], ["Se", 0.0684, 0.9937, 0.1208], ["W", 0.5698, 0.6607, 0.0559], ["Se", 0.2355, 0.3275, 0.9911], ["Se", 0.2339, 0.3249, 0.1209], ["W", 0.736, 0.9934, 0.0559], ["Se", 0.4025, 0.66, 0.9908], ["Se", 0.4031, 0.6598, 0.1214], ["W", 0.5684, 0.1591, 0.0566], ["Se", 0.236, 0.8266, 0.9911], ["Se", 0.236, 0.8267, 0.1215], ["W", 0.7361, 0.4944, 0.0562], ["Se", 0.4026, 0.1598, 0.9914], ["Se", 0.4021, 0.1601, 0.1218], ["W", 0.9035, 0.8268, 0.0551], ["Se", 0.5689, 0.4934, 0.9909], ["Se", 0.5691, 0.494, 0.1213], ["W", 0.9028, 0.3267, 0.0562], ["Se", 0.5689, 0.9933, 0.9908], ["Se", 0.5696, 0.9928, 0.1216], ["Ta", 0.7041, 0.2735, 0.7191], ["O", 0.5554, 0.5246, 0.618], ["O", 0.0615, 0.7034, 0.4208], ["Ta", 0.7337, 0.1598, 0.585], ["O", 0.0276, 0.4273, 0.4079], ["O", 0.6809, 0.4538, 0.3618], ["O", 0.8099, 0.0443, 0.6058], ["O", 0.5929, 0.2139, 0.5824], ["Be", 0.683, 0.6164, 0.5739], ["Ta", 0.2618, 0.0357, 0.6321], ["O", 0.0044, 0.8044, 0.3387], ["O", 0.6765, 0.3787, 0.6673], ["Ta", 0.1051, 0.4968, 0.5689], ["Ta", 0.3763, 0.7154, 0.4733], ["N", 0.0793, 0.0331, 0.3707], ["O", 0.3773, 0.9582, 0.6334], ["O", 0.4637, 0.7627, 0.3168], ["Ta", 0.4579, 0.004, 0.8066], ["Ta", 0.7123, 0.7547, 0.4687], ["O", 0.1575, 0.9799, 0.4651], ["Ta", 0.4401, 0.8473, 0.6688], ["Ta", 0.074, 0.3837, 0.6985], ["O", 0.2836, 0.9213, 0.3699], ["O", 0.0662, 0.3389, 0.5264], ["O", 0.0483, 0.6188, 0.6008], ["N", 0.7885, 0.3859, 0.4428], ["O", 0.89, 0.0578, 0.8641], ["O", 0.8449, 0.9019, 0.2836], ["O", 0.4979, 0.385, 0.4326], ["N", 0.1677, 0.3462, 0.749], ["O", 0.5989, 0.8135, 0.2197], ["O", 0.3405, 0.5978, 0.7963], ["O", 0.9847, 0.4978, 0.5074], ["O", 0.752, 0.5162, 0.5814], ["Ta", 0.8789, 0.8992, 0.8254], ["N", 0.6127, 0.9138, 0.6951], ["O", 0.1943, 0.3824, 0.3491], ["N", 0.1529, 0.6172, 0.3184], ["O", 0.1576, 0.1421, 0.2753], ["O", 0.8695, 0.3423, 0.3137], ["N", 0.3693, 0.2221, 0.6418], ["N", 0.8347, 0.6816, 0.4737], ["Ta", 0.5374, 0.3446, 0.6089], ["Ta", 0.3124, 0.7804, 0.333], ["O", 0.7166, 0.1622, 0.6639], ["N", 0.9217, 0.6569, 0.6901], ["O", 0.5213, 0.1579, 0.4701], ["Ta", 0.4135, 0.4228, 0.4947], ["O", 0.6763, 0.0118, 0.3047], ["O", 0.9982, 0.873, 0.8701], ["Ta", 0.8014, 0.0434, 0.6976], ["Ta", 0.5667, 0.5216, 0.3564], ["O", 0.3424, 0.8295, 0.8336], ["Ta", 0.8744, 0.5163, 0.629], ["O", 0.9684, 0.2094, 0.6751], ["O", 0.558, 0.7998, 0.4794], ["O", 0.4079, 0.3709, 0.3286], ["N", 0.1821, 0.4652, 0.6353], ["O", 0.1135, 0.7395, 0.7747], ["Be", 0.7969, 0.4106, 0.8377], ["O", 0.6235, 0.0307, 0.8334], ["O", 0.3454, 0.4579, 0.5626], ["O", 0.9142, 0.4297, 0.6961], ["O", 0.326, 0.8771, 0.2685], ["O", 0.3345, 0.7346, 0.4062], ["O", 0.4102, 0.1125, 0.8431], ["O", 0.0161, 0.1926, 0.4559], ["O", 0.0604, 0.9328, 0.6175], ["O", 0.6198, 0.6444, 0.3014], ["O", 0.3874, 0.8967, 0.7418], ["O", 0.6012, 0.6459, 0.4099], ["O", 0.4925, 0.3404, 0.5393], ["O", 0.3544, 0.4272, 0.2309], ["Ta", 0.8986, 0.9454, 0.5809], ["O", 0.3668, 0.3081, 0.8948], ["O", 0.8035, 0.8987, 0.4119], ["O", 0.9324, 0.1569, 0.3378], ["O", 0.7968, 0.7608, 0.5942], ["O", 0.8367, 0.0084, 0.7702], ["O", 0.7223, 0.7566, 0.8372], ["O", 0.8037, 0.1608, 0.4153], ["O", 0.5462, 0.1547, 0.7524], ["O", 0.45, 0.7257, 0.6176], ["Ta", 0.914, 0.5792, 0.4596], ["O", 0.6058, 0.1863, 0.3641], ["O", 0.1801, 0.9586, 0.7], ["Ta", 0.2668, 0.7062, 0.7732], ["Ta", 0.3883, 0.5418, 0.6269], ["Ta", 0.9474, 0.0706, 0.3978], ["O", 0.2527, 0.6306, 0.5356], ["Ta", 0.2491, 0.3247, 0.2887], ["Be", 0.1032, 0.2198, 0.5097], ["Ta", 0.761, 0.17, 0.3434], ["O", 0.8466, 0.3026, 0.8495], ["O", 0.3527, 0.5344, 0.4641], ["Ta", 0.99, 0.8538, 0.6926], ["O", 0.599, 0.6039, 0.5187], ["Ta", 0.4626, 0.3092, 0.8429], ["O", 0.0916, 0.5228, 0.7583], ["Ta", 0.0225, 0.9457, 0.2955], ["O", 0.9095, 0.5725, 0.8324], ["O", 0.1033, 0.3699, 0.2618], ["O", 0.292, 0.0515, 0.5532], ["O", 0.7955, 0.2042, 0.5166], ["O", 0.9475, 0.8564, 0.7625], ["Ta", 0.8113, 0.1383, 0.8242], ["Ta", 0.9302, 0.3116, 0.4662], ["O", 0.7713, 0.4124, 0.7737], ["Ta", 0.9555, 0.577, 0.7544], ["Ta", 0.1255, 0.8927, 0.4011], ["Ta", 0.0623, 0.435, 0.3335], ["Ta", 0.6113, 0.3028, 0.4176], ["O", 0.8812, 0.9354, 0.6744], ["Be", 0.1899, 0.0822, 0.5118], ["O", 0.091, 0.8894, 0.2401], ["O", 0.8134, 0.1987, 0.7517], ["Ta", 0.4509, 0.0453, 0.528], ["O", 0.6564, 0.3693, 0.8681], ["O", 0.885, 0.3622, 0.5996], ["O", 0.4222, 0.5089, 0.6989], ["O", 0.3051, 0.6831, 0.7012], ["O", 0.5739, 0.9989, 0.562], ["Ta", 0.3518, 0.4466, 0.7648], ["Ta", 0.6424, 0.8264, 0.2848], ["O", 0.3638, 0.8793, 0.4971], ["O", 0.814, 0.9081, 0.5159], ["O", 0.3578, 0.284, 0.782], ["O", 0.2534, 0.2493, 0.4937], ["O", 0.5245, 0.5022, 0.8154], ["O", 0.0633, 0.0841, 0.5437], ["H", 0.1688, 0.8758, 0.2425], ["H", 0.433, 0.5167, 0.2313], ["H", 0.404, 0.9265, 0.2466], ["H", 0.1089, 0.4119, 0.2285], ["H", 0.6631, 0.3526, 0.9051], ["H", 0.0885, 0.9376, 0.8811], ["H", 0.5884, 0.5934, 0.829], ["H", 0.961, 0.6473, 0.8558]]}, "definitions": "The barrier for holes is the channel's valence edge less the insulator's, and that for electrons is the insulator's conduction edge less the channel's. By our own rule, the glass's valence edge passes over one filled level for every 20 anions, which in oxides usually puts it 0.2 to 0.7 eV under the highest, and with nitrogen can put it further. Its conduction edge passes over up to as many empty levels that are spread over fewer than ten atoms.", "run_times": ["r²SCAN and HSE06 on the channel in our DFT code, 2 runs (3 to 12 atoms): 24 to 45 s each on 16 vCPUs (AMD EPYC, Intel Xeon).", "melt, quench and vibrations of the glass with PET-MAD, 6 runs (97 atoms): 979 to 2,559 s each on 4 vCPUs (AMD EPYC, Intel Xeon).", "r²SCAN relaxation of the glass in our DFT code, 6 runs (97 atoms): 176 to 738 s each on 16 vCPUs (AMD EPYC, Intel Xeon).", "levels of the glass in our DFT code, once with HSE06 and twice with dielectric-dependent PBE0, 6 runs (97 atoms): 195 to 451 s each on 16 vCPUs (AMD EPYC).", "melt and quench of the film with PET-MAD, 16 runs (138 atoms): 1,253 to 2,501 s each on 4 vCPUs (AMD EPYC, Intel Xeon).", "relaxation of the sheet on the film with PET-MAD and D3, 16 runs (174 atoms): 424 to 708 s each on 4 vCPUs (AMD EPYC, Intel Xeon).", "r²SCAN+rVV10 relaxation of the stack in our DFT code, 16 runs (174 atoms): 92 to 639 s each on 16 vCPUs (AMD EPYC, Intel Xeon)."]}